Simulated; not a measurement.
{"formula": "Be4Si2O7(OH)2", "space_group": "Cmc2_1", "property": "relaxed structure and ground state", "method": {"name": "vdW-DF-cx", "program": "VASP 6.6.1", "in_general": "The crystal is relaxed with density functional theory in VASP, a plane-wave PAW code, using vdW-DF-cx, a nonlocal van der Waals functional, with spin. DFT starts from a learned potential's guess (PET-MAD or PET-OMat) where that lies near the starting structure, and from the starting structure too where the guess goes far. A few collinear magnetic orders are tried wherever a moment survives, and the relaxation keeps the starting symmetry unless such an order lowers it. All this is at 0 K, for perfectly ordered crystals, without zero-point energy, spin–orbit coupling or a Hubbard U. VASP gives the energies, forces and stresses, and our own optimiser moves the atoms and the cell, with the stress corrected for the finite cutoff."}, "structure": {"cell": {"a": 8.717, "b": 15.16, "c": 4.576}, "sites": [["Be", "8b", 0.1707, 0.0542, 0], ["Be", "8b", 0.1719, 0.2785, 0.4949], ["H", "4a", 0, 0.1371, 0.7821], ["H", "4a", 0, 0.1961, 0.2701], ["Si", "8b", 0.1737, 0.3868, 0.9965], ["O", "4a", 0, 0.0942, 0.9426], ["O", "4a", 0, 0.2387, 0.4322], ["O", "4a", 0, 0.4206, 0.9271], ["O", "8b", 0.2021, 0.2896, 0.847], ["O", "8b", 0.2038, 0.0434, 0.3521], ["O", "8b", 0.2052, 0.3763, 0.3479]], "relaxed_in": "vdW-DF-cx", "starting_structure": "a measured one from the Crystallography Open Database", "before_relaxation": {"space_group": "Cmc2_1", "cell": {"a": 8.713, "b": 15.268, "c": 4.568}, "sites": [["Be", "8b", 0.1726, 0.0525, 0], ["Be", "8b", 0.1736, 0.2798, 0.4947], ["H", "4a", 0, 0.1325, 0.7968], ["H", "4a", 0, 0.2006, 0.2641], ["Si", "8b", 0.1749, 0.3859, 0.9978], ["O", "4a", 0, 0.0876, 0.9416], ["O", "4a", 0, 0.2447, 0.4315], ["O", "4a", 0, 0.4153, 0.9354], ["O", "8b", 0.2062, 0.2909, 0.845], ["O", "8b", 0.2095, 0.043, 0.3503], ["O", "8b", 0.2101, 0.3757, 0.3438]]}}, "values": {"volume_Å3_per_atom": 8.89, "density_g_per_cm3": 2.62, "formation_energy_eV_per_atom": -2.545, "band_gap_eV": 5.98, "least_direct_gap_eV": 6.17, "magnetic_order": "none"}, "measured": ["Measured at an unlisted temperature: a = 8.713 Å, b = 15.268 Å and c = 4.568 Å (Downs and Ross, American Mineralogist 72, 979, 1987; COD 9001104). The relaxed volume is 0.5% smaller. In the measured cell, the relaxed fractional coordinates put every atom within 0.11 Å of its measured place."], "notes_on_the_results": {"notes": ["Relaxed Be₄Si₂O₇(OH)₂: space group Cmc2_1, 34 atoms in the primitive cell, 8.89 Å³ per atom, 2.62 g/cm³", "Neighbours: Be1 and Be2 have 4 O at 1.63 to 1.66 Å [BeO₄ tetrahedron, angles 106 to 115°]. H1 and H2 have 1 O at 0.98 Å, and face 1 O at 2.15 to 2.22 Å (O–H···O 175 to 178°). Si has 4 O (1 at 1.63 and 3 at 1.64 Å) [SiO₄ tetrahedron]. O1 and O2 have 1 H at 0.98 Å and 2 Be at 1.63 to 1.64 Å (Be–O–Be 132°). O3 has 2 Si at 1.63 Å (137° apart). O4, O5 and O6 have 2 Be at 1.64 to 1.66 Å and 1 Si at 1.64 Å. The shortest Be–Si distance is 2.79 Å, Be–Be 2.80 Å and Si–Si 3.03 Å.", "Formation energy: −2.545 eV per atom, from hcp Be (space group P6_3/mmc), H₂ molecules, Si (space group Fd-3m) and O₂ molecules.", "Magnetism: no moments survive from a start with parallel spins.", "Band gap (vdW-DF-cx): 5.98 eV, indirect, from a point near k = (0.5, 0.03, 0.41) to Γ. The least direct gap is 6.17 eV, at Γ. Here k is in the reciprocal axes of the conventional cell."]}, "run_times": {"this_calculation": ["The learned potential PET-MAD, first guess at the structure, which DFT may not use (34 atoms): 13 s on 4 vCPUs (AMD EPYC).", "VASP, vdW-DF-cx single point, 2 runs (34 atoms): 68 s (16 k-points, spin-polarised, light settings) and 1.7 min (64 k-points) on 32 vCPUs.", "The learned potential PET-OMat, finite-difference Hessian to precondition DFT's relaxation (34 atoms): 14 s on 4 vCPUs (AMD EPYC).", "VASP, vdW-DF-cx relaxation (34 atoms, 16 k-points, 7 steps): 5.0 min on 32 vCPUs (Intel Xeon).", "VASP, vdW-DF-cx single point with band energies (34 atoms, 32 k-points, bands at 92 k-points): 5.0 min on 32 vCPUs (AMD EPYC).", "Together these used 6.9 vCPU-hours."]}}